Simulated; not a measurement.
{"property": "hyperfine couplings of a paramagnetic defect, as ESR and ENDOR would see them", "host": "zircon, ZrSiO₄", "formula": "ZrSiO4", "defect": "a vacancy of O", "symbol": "v_O", "charge": 1, "spin_S": "1/2", "method": "Every coupling is calculated by DFT, and not measured, in the plane-wave PAW program VASP 6.6.1 (a patched build), with the tensors as in Szász, Hornos, Marsman and Gali (Phys. Rev. B 88, 075202). Each is under its method's name: the screened hybrid HSE06; DD-PBE0, an unscreened hybrid with a share of 1/ε∞ = 0.257 of exact exchange (with ε∞ from r²SCAN in our DFT code); the meta-GGA r²SCAN; or the GGA PBEsol. With less exact exchange a trapped carrier tends to spread further. The cell has 180 sites, on r²SCAN's lattice from our DFT code, with the Γ point alone, a cutoff of 400 eV and the PAW files O, Si_GW and Zr_sv_GW. The starting structure and the spin came from an earlier search over sites, shapes and spins, in r²SCAN and HSE06 in our DFT code. HSE06 relaxed it at that spin, aiming at forces under 0.05 eV/Å. Each method was then made self-consistent at that one structure and spin, from HSE06's orbitals. The contact term includes VASP's perturbative term for the core's polarisation at O, which VASP finds with a GGA's potential in every method. It leaves out the frozen core's polarisation at Si and Zr. The calculation is scalar-relativistic, with no spin–orbit coupling, and so has no g shift and no orbital term. It has no vibrations either. Nuclear spins, moments and abundances are from EasySpin's table, after Stone (IAEA INDC(NDS)-0658 and 0650).", "lab_check": "For nuclei other than transition-metal guests' own, the method passed its check against 73 measured couplings of 45 centres: HSE06's median error in a coupling's size was 7%, with 65 within 30%. DD-PBE0's was 7%, r²SCAN's 10% and PBEsol's 19%. HSE06's median error in 16 measured quadrupole couplings' sizes was 8%, and 58 of 71 centres had the point group of their source's model. Signs weren't checked, and many of the measured values were read from abstracts or from others' tables. Another 8 measured centres have no finished calculation.", "known_error": "In tests in HSE06 on a few centres, the largest coupling of the atom with the most spin changed by up to 7% in a cell twice as large (5 centres, in SiC, AlN, Si₃N₄ and HfO₂), by up to 3% with a higher cutoff and finer grids (9 centres), and by under 1% when relaxed further (10). In the first two of those tests, weaker couplings changed by up to 11% and 6%. All of those were at the Γ point. For five more centres in smaller cells of InGaZnO₄, In₂O₃ and ZnO, three of them at a mean-value point, the higher cutoff and finer grids changed none by over 4%. In narrower gaps the spin reaches further, and the errors are larger: for Se⁺ in Si, in PBEsol, 512 sites on a mesh changed the nearest Si's coupling by about 20%, and a weaker one by over a factor of two. Each PAW file was tested on a few small radicals or free ions, against all-electron X2C in PySCF in the same functional, with the coupling's operator by our own code. Each isotope below has VASP's error in a for the worst test with s-like spin, and for the worst with pure p or d spin, whose a comes from polarisation alone, where there was such a test. Those errors are percentages of the all-electron HSE06 value, and a positive one lies on the side away from zero. With p or d spin, much of r²SCAN's and PBEsol's difference from HSE06 in a is this error in the core's treatment, so b and the atoms' spins compare the functionals more fairly. The field gradients weren't tested in that way. Quadrupole couplings of B, Zn, Ga, Ge and In may be somewhat off. Searching 61 defects again, with three times the random moves, found a lower state at 7 of their 183 stable charges (4%).", "definitions": "Couplings are for H = S·A·I, with the state's whole spin S, and include the sign of the isotope's magnetic moment. The isotropic part a is the contact term. The axial part b is half of the dipolar principal value of largest size, so an axial tensor has a + 2b along its axis and a − b across it. At g = 2, 28.0 MHz splits a line by 1 mT. Vzz is the electric field gradient's principal value of largest size, and η is |Vxx − Vyy|/|Vzz|. In the methods other than HSE06, b and Vzz are from the principal values whose axes lie nearest to HSE06's. An atom's spin is the net spin, in electrons, of all the space that is nearer to it than to any other atom, so a vacancy's is shared among its neighbours. The parts by angular momentum are those within its PAW sphere, which misses much of a diffuse orbital and can take in some of a neighbour's. Places are in Å from the defect's middle. They and the axes are in the Cartesian frame of the primitive cell below. A small v is a vacancy.", "notes": ["In the search this charge was never the lowest, at any Fermi level in the gap, so it would be seen only out of equilibrium, as after light or irradiation.", "A small a of Zr is rough, and wasn't used in finding the point group. The couplings were calculated with VASP's fine grid doubled. "], "structure_in_HSE06": {"in_words": "A 3-fold site of O is empty.", "atoms_as_element_x_y_z_spin": ["Si 0.00 1.23 1.10 0.52", "Zr 0.00 -2.23 -0.41 0.07", "O 0.00 2.35 -0.06 0.08", "O 0.00 -0.86 -2.22 0.03", "Zr 0.00 1.30 -2.02 0.05", "O 1.22 1.22 2.15 0.05", "O -1.23 1.22 2.15 0.05", "O 1.20 -2.05 1.46 0.02", "O -1.20 -2.05 1.46 0.02", "O 2.05 1.18 -1.49 0.02", "O -2.06 1.18 -1.49 0.02"]}, "spin_on_all_atoms_by_element": {"HSE06": {"O": 0.34, "Si": 0.53, "Zr": 0.14}, "DD-PBE0": {"O": 0.34, "Si": 0.53, "Zr": 0.14}, "r²SCAN": {"O": 0.34, "Si": 0.52, "Zr": 0.14}, "PBEsol": {"O": 0.35, "Si": 0.49, "Zr": 0.16}}, "isotopes": {"²⁹Si": {"I": "1/2", "γ/2π_MHz/T": -8.465, "natural_abundance_percent": 4.6832, "tests_on_radicals": {"with s-like spin": {"all_electron_a_in_HSE06_MHz": -416, "VASP's_error_percent": {"HSE06": 1, "r²SCAN": -5, "PBEsol": 2}}, "with pure p spin": {"all_electron_a_in_HSE06_MHz": -145, "VASP's_error_percent": {"HSE06": 3, "r²SCAN": -15, "PBEsol": 8}}, "VASP's_error_in_b_in_HSE06_percent": -1}}, "¹⁷O": {"I": "5/2", "γ/2π_MHz/T": -5.774, "Q_barn": -0.0256, "natural_abundance_percent": 0.038, "tests_on_radicals": {"with s-like spin": {"all_electron_a_in_HSE06_MHz": -275, "VASP's_error_percent": {"HSE06": 3, "r²SCAN": 15, "PBEsol": 6}}, "with pure p spin": {"all_electron_a_in_HSE06_MHz": -58.8, "VASP's_error_percent": {"HSE06": 5, "r²SCAN": 69, "PBEsol": 19}}, "VASP's_error_in_b_in_HSE06_percent": 2}}, "⁹¹Zr": {"I": "5/2", "γ/2π_MHz/T": -3.975, "Q_barn": -0.176, "natural_abundance_percent": 11.22, "tests_on_radicals": {"with pure d spin": {"all_electron_a_in_HSE06_MHz": 241, "VASP's_error_percent": {"HSE06": 16, "r²SCAN": 58}}, "with s-like spin": {"all_electron_a_in_HSE06_MHz": -255, "VASP's_error_percent": {"HSE06": -12, "r²SCAN": -9, "PBEsol": -10}}, "VASP's_error_in_b_in_HSE06_percent": 0}}}, "about_the_shells": "No symmetry was imposed on the runs. The approximate point group has those of the crystal's operations that keep the nearby atoms within 0.07 Å (0.2 Å in a flexible network, if its bonds match), and the main spins and their couplings within 15%, in HSE06 or on a mesh if one was run. Spins and tensors are averaged over it, since the supercell and its k-point often have less symmetry than the defect. Where they split like nuclei by more than that, the group found is too low. A shell is the nuclei of one element that lie about as far from the defect's middle and whose principal values match within about 5% of the largest, by symmetry or by chance. Its values are their mean, and its place, neighbours and axis are those of one of them. Only the defect's own atoms, those with the most spin and the most strongly coupled are given, and none that lies nearly as close to the defect's image in the next cell. The values are for one frozen structure, whose spin can be gathered on fewer atoms than ESR finds. A real centre that hops or tunnels between like distortions shows their average, and one on another of the host's sites may differ.", "approximate_point_group": "Cs", "shells": [{"nucleus": "²⁹Si", "count": 1, "role": "the one with the most spin in HSE06", "place_Å": "0.00 1.23 1.10", "neighbours": "3 O at 1.61 Å", "spin_on_each_atom": {"HSE06": 0.525, "DD-PBE0": 0.525, "r²SCAN": 0.519, "PBEsol": 0.481}, "spin_in_its_sphere_in_HSE06": {"s": 0.055, "p": 0.111, "d": 0.025}, "isotropic_a_MHz": {"HSE06": -493, "DD-PBE0": -493, "r²SCAN": -514, "PBEsol": -459}, "axial_b_MHz": {"HSE06": -40.8, "DD-PBE0": -40.8, "r²SCAN": -40.5, "PBEsol": -36.5}, "principal_values_in_HSE06_MHz": [-574, -452, -451], "axis_of_b_in_HSE06": "0.00 0.85 0.53"}, {"nucleus": "¹⁷O", "count": 1, "place_Å": "0.00 2.35 -0.06", "from_the_nearest_atom_with_the_most_spin_Å": 1.61, "neighbours": "1 Si at 1.61 Å and 2 Zr at 2.23 to 2.24 Å", "spin_on_each_atom": {"HSE06": 0.084, "DD-PBE0": 0.085, "r²SCAN": 0.084, "PBEsol": 0.084}, "spin_in_its_sphere_in_HSE06": {"s": 0.006, "p": 0.06}, "isotropic_a_MHz": {"HSE06": -49.7, "DD-PBE0": -49.9, "r²SCAN": -52.7, "PBEsol": -43.3}, "core's_part_of_a_in_HSE06_MHz": 9.93, "axial_b_MHz": {"HSE06": -13.5, "DD-PBE0": -13.6, "r²SCAN": -13.8, "PBEsol": -12.9}, "principal_values_in_HSE06_MHz": [-76.8, -36.8, -35.6], "axis_of_b_in_HSE06": "0.00 0.99 -0.14", "quadrupole_coupling_eQVzz/h_MHz": {"HSE06": 3.57, "DD-PBE0": 3.56, "r²SCAN": 3.35, "PBEsol": 3.31}, "η_in_HSE06": 0.88}, {"nucleus": "¹⁷O", "count": 2, "place_Å": "-1.23 1.22 2.15", "from_the_nearest_atom_with_the_most_spin_Å": 1.61, "neighbours": "1 Si at 1.61 Å and 2 Zr at 2.15 to 2.30 Å", "spin_on_each_atom": {"HSE06": 0.053, "DD-PBE0": 0.053, "r²SCAN": 0.054, "PBEsol": 0.054}, "spin_in_its_sphere_in_HSE06": {"s": 0.004, "p": 0.042}, "isotropic_a_MHz": {"HSE06": -29.3, "DD-PBE0": -29.4, "r²SCAN": -31.6, "PBEsol": -25.3}, "core's_part_of_a_in_HSE06_MHz": 6.94, "axial_b_MHz": {"HSE06": -9.06, "DD-PBE0": -9.1, "r²SCAN": -9.34, "PBEsol": -8.68}, "principal_values_in_HSE06_MHz": [-47.4, -20.5, -20.0], "axis_of_b_in_HSE06": "-0.30 0.59 0.75", "quadrupole_coupling_eQVzz/h_MHz": {"HSE06": -3.08, "DD-PBE0": -3.08, "r²SCAN": -2.91, "PBEsol": -2.86}, "η_in_HSE06": 0.68}, {"nucleus": "⁹¹Zr", "count": 1, "place_Å": "0.00 4.56 -0.42", "from_the_nearest_atom_with_the_most_spin_Å": 3.66, "neighbours": "8 O at 2.11 to 2.29 Å", "spin_on_each_atom": {"HSE06": 0.01, "DD-PBE0": 0.01, "r²SCAN": 0.011, "PBEsol": 0.012}, "spin_in_its_sphere_in_HSE06": {"s": 0.003, "p": 0.001, "d": 0.006}, "isotropic_a_MHz": {"HSE06": -15.2, "DD-PBE0": -14.9, "r²SCAN": -14.0, "PBEsol": -16.2}, "axial_b_MHz": {"HSE06": -2.19, "DD-PBE0": -2.18, "r²SCAN": -2.21, "PBEsol": -2.47}, "principal_values_in_HSE06_MHz": [-19.6, -13.1, -13.0], "axis_of_b_in_HSE06": "0.00 1.00 -0.09", "quadrupole_coupling_eQVzz/h_MHz": {"HSE06": 22.4, "DD-PBE0": 22.4, "r²SCAN": 22.5, "PBEsol": 22.6}, "η_in_HSE06": 0.51}, {"nucleus": "⁹¹Zr", "count": 1, "place_Å": "0.00 -2.23 -0.41", "from_the_nearest_atom_with_the_most_spin_Å": 3.78, "neighbours": "7 O at 2.03 to 2.27 Å", "spin_on_each_atom": {"HSE06": 0.073, "DD-PBE0": 0.073, "r²SCAN": 0.073, "PBEsol": 0.082}, "spin_in_its_sphere_in_HSE06": {"s": 0.004, "p": 0.002, "d": 0.018}, "isotropic_a_MHz": {"PBEsol": -12.7}, "axial_b_MHz": {"HSE06": -4.07, "DD-PBE0": -4.06, "r²SCAN": -4.17, "PBEsol": -4.57}, "principal_values_in_HSE06_MHz": [-18.0, -6.57, -4.93], "axis_of_b_in_HSE06": "0.00 0.95 0.30", "quadrupole_coupling_eQVzz/h_MHz": {"HSE06": -53.9, "DD-PBE0": -53.9, "r²SCAN": -53.9, "PBEsol": -51.2}, "η_in_HSE06": 0.24}, {"nucleus": "¹⁷O", "count": 2, "place_Å": "1.20 -2.05 1.46", "from_the_nearest_atom_with_the_most_spin_Å": 3.51, "neighbours": "1 Si at 1.63 Å and 2 Zr at 2.16 to 2.23 Å", "spin_on_each_atom": {"HSE06": 0.025, "DD-PBE0": 0.025, "r²SCAN": 0.025, "PBEsol": 0.026}, "spin_in_its_sphere_in_HSE06": {"s": 0.001, "p": 0.01}, "isotropic_a_MHz": {"HSE06": -5.09, "DD-PBE0": -5.11, "r²SCAN": -6.14, "PBEsol": -4.16}, "core's_part_of_a_in_HSE06_MHz": 1.71, "axial_b_MHz": {"HSE06": -2.38, "DD-PBE0": -2.39, "r²SCAN": -2.69, "PBEsol": -2.41}, "principal_values_in_HSE06_MHz": [-9.84, -2.76, -2.66], "axis_of_b_in_HSE06": "-0.19 0.97 -0.17", "quadrupole_coupling_eQVzz/h_MHz": {"HSE06": -2.45, "DD-PBE0": -2.45, "r²SCAN": -2.27, "PBEsol": -2.21}, "η_in_HSE06": 0.72}, {"nucleus": "⁹¹Zr", "count": 1, "place_Å": "0.00 1.30 -2.02", "from_the_nearest_atom_with_the_most_spin_Å": 3.13, "neighbours": "7 O at 2.08 to 2.23 Å", "spin_on_each_atom": {"HSE06": 0.047, "DD-PBE0": 0.046, "r²SCAN": 0.046, "PBEsol": 0.056}, "spin_in_its_sphere_in_HSE06": {"s": 0.001, "p": 0.001, "d": 0.017}, "isotropic_a_MHz": {"HSE06": 6.46, "DD-PBE0": 6.54, "r²SCAN": 7.11, "PBEsol": 3.47}, "axial_b_MHz": {"HSE06": -2.51, "DD-PBE0": -2.49, "r²SCAN": -2.52, "PBEsol": -3.02}, "principal_values_in_HSE06_MHz": [9.48, 8.45, 1.44], "axis_of_b_in_HSE06": "0.00 -0.62 0.78", "quadrupole_coupling_eQVzz/h_MHz": {"HSE06": -40.7, "DD-PBE0": -40.8, "r²SCAN": -41.2, "PBEsol": -39.5}, "η_in_HSE06": 0.25}, {"nucleus": "¹⁷O", "count": 1, "place_Å": "0.00 -0.86 -2.22", "from_the_nearest_atom_with_the_most_spin_Å": 3.92, "neighbours": "1 Si at 1.66 Å and 2 Zr at 2.16 to 2.27 Å", "spin_on_each_atom": {"HSE06": 0.029, "DD-PBE0": 0.029, "r²SCAN": 0.028, "PBEsol": 0.03}, "spin_in_its_sphere_in_HSE06": {"s": 0.001, "p": 0.004}, "isotropic_a_MHz": {"HSE06": -5.94, "DD-PBE0": -6.05, "r²SCAN": -7.57, "PBEsol": -4.43}, "core's_part_of_a_in_HSE06_MHz": 0.63, "axial_b_MHz": {"HSE06": -1.42, "DD-PBE0": -1.44, "r²SCAN": -1.62, "PBEsol": -1.3}, "principal_values_in_HSE06_MHz": [-8.78, -4.62, -4.42], "axis_of_b_in_HSE06": "0.00 0.35 0.94", "quadrupole_coupling_eQVzz/h_MHz": {"HSE06": 3.59, "DD-PBE0": 3.58, "r²SCAN": 3.36, "PBEsol": 3.28}, "η_in_HSE06": 0.91}], "agreement_between_methods": {"about": "Each is against HSE06. The overlap is 1 − Σ|s − s′|/Σ(|s| + |s′|) over all atoms, and is 1 where their spins are the same. The counts and the mean are over the shells above that have a principal value of 5 MHz or more in HSE06, and the mean is of the changes' sizes, in the principal value whose axis lies nearest to that of HSE06's largest. DD-PBE0 has nearly HSE06's share of exact exchange in this host, so their agreement is little test.", "DD-PBE0": {"overlap_of_the_atoms'_spins": 1.0, "shells_with_the_same_sign_of_a": "8 of 8", "same_strongest_shell": true, "mean_change_in_the_largest_principal_value_percent": 1}, "r²SCAN": {"overlap_of_the_atoms'_spins": 0.99, "shells_with_the_same_sign_of_a": "8 of 8", "same_strongest_shell": true, "mean_change_in_the_largest_principal_value_percent": 9}, "PBEsol": {"overlap_of_the_atoms'_spins": 0.96, "shells_with_the_same_sign_of_a": "8 of 8", "same_strongest_shell": true, "mean_change_in_the_largest_principal_value_percent": 14}}, "host_crystal": {"space_group": "I4_1/amd", "primitive_cell_Å": ["3.3114 3.3114 2.9940", "-3.3114 -3.3114 2.9940", "3.3114 -3.3114 -2.9940"], "supercell_matrix": [[-3, -2, -2], [2, 0, -1], [0, -1, 2]], "nearest_image_Å": 13.8}, "run_times": ["a rough start in PBEsol or PBEsol+U, an HSE06 relaxation, and the couplings in HSE06 and then in the three other methods, in VASP (179 atoms): 21,155 s on 16 vCPUs (AMD EPYC)."]}